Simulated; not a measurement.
{"formula": "Cu2GeSe3", "space_group": "Imm2", "property": "lattice thermal conductivity", "of": {"temperature_K": 600}, "method": {"name": "the phonons' Boltzmann equation with three-phonon, four-phonon and isotope scattering but none by electrons, and wave-like tunnelling between branches, on forces from r²SCAN", "program": "The DFT code, phono3py 4.13 and FourPhonon 1.3, with our own scripts for the force constants", "known_error": "In our tests near 300 K, some in PBEsol, crystals that were too anharmonic for this method or had imaginary modes came out at 0.3 to 4 times the measured value."}, "notes": ["The crystal is taken as perfectly ordered, and any mixing of its elements on one kind of site, as in a solid solution, would usually lower the conductivity, and greatly if their masses differ widely.", "In r²SCAN the crystal has no gap, or one of under 0.1 eV. Heat that electrons carry, which is most of a good metal's, is left out, and so is their scattering of phonons. In our test, InAs, InSb and black phosphorus, whose calculated gaps are under 0.1 eV, came within 13% of their measured conductivities. Cu, TiC and θ-TaN came within 15% of the lattice's part in published calculations that have that scattering, but W was 4 times as high. Al was about 2 to 3.5 times as high as published even without it. TiN, HfN, TaC and NbC, which were checked for their high values, were 4 to 9 times as high as published lattice parts.", "The supercells' electrons are smeared by 0.2 eV, which weakens any anomaly that comes from the Fermi surface.", "Wavevectors q are in the reciprocal axes of the conventional cell.", "The remaining notes are on the crystal's structure and ground state.", "r²SCAN puts Cu's and Ag's filled d levels too high, so such a compound's gap is typically 0.6 to 1.1 eV too narrow, and can close."], "caution": "Some of these results are doubtful; see the notes after them.", "values": {"conductivity_W_per_m_K": null}, "structure": {"cell": {"a": 3.986, "b": 11.727, "c": 5.537}, "sites": [["Cu", "4d", 0, 0.3327, 0], ["Ge", "2a", 0, 0, 0.0293], ["Se", "2b", 0, 0.5, 0.255], ["Se", "4d", 0, 0.1699, 0.2629]], "relaxed_in": "r²SCAN", "starting_structure": "a calculated one from the Materials Project"}, "ground_state": {"method": "r²SCAN", "program": "dft", "energy_above_hull_meV_per_atom": 12, "magnetic_order": "none"}, "notes_on_the_results": {"notes": ["The conductivity isn't settled, since in displacements as large as thermal motion's at 600 K the cubic forces are 32.0% of the harmonic ones, and we trust force constants of the lattice at rest only up to 30%. Its phonons' widths are on average 6.9% of their frequencies. The fitted force constants give no imaginary phonon.", "The solution itself came to 2.55 W/(m K), as a mean over directions. That and the figures below may be far off, and count as no values. In our tests, crystals that were too anharmonic mostly came out at 0.4 to 0.9 times their measured conductivities, but CuI at 4 times. The force constants were fitted to the forces in 244 randomly displaced supercells, without the long-range forces of Born charges, which need a gap.", "By direction, the solution came to 2.59 W/(m K) along a, 2.62 along b and 2.44 along c.", "The heat capacity is 1.90 MJ/(m³ K). In displacements as large as classical thermal motion's, the cubic forces are 32% of the harmonic ones. The strongest bonds set that figure, which says little of a loosely held atom. Over all the modes, most of which carry little heat, the phonons' widths are on average 6.9% of their frequencies, and would be 4.3% without four-phonon scattering. Four-phonon collisions make 21% of the scattering of those that carry the heat.", "Half of the heat is carried by phonons below 31 cm⁻¹, and nine tenths below 80, in a spectrum that reaches 279 and whose widest gap runs from 219 to 237. Half is carried by free paths of over 47 nm, in modes that hold 0.43% of the heat capacity. Half is carried by phonons that are faster than 2.2 km/s, and half by those that live longer than 18 ps. These medians follow whichever modes still carry the heat, so more scattering can raise them.", "By frequency, in steps of 20 cm⁻¹ from zero, the shares of the heat are 26, 38, 19, 8, 5 and 3%, with 2% above 120. By branch, counted from the lowest at each wavevector, the first 6 carry 34, 26, 23, 5, 2 and 2%, and the other 12 together 8%.", "These are the 8 modes with the largest shares of the heat on this mesh of 2,210 wavevectors, each with its number of equivalent wavevectors, its frequency, speed and lifetime, and their joint share: branch 1 at q = (1/17, 1/5, 1/13), ×8, 16 cm⁻¹, 2.2 km/s, 78 ps, 2.6%; branch 3 at q = (0, 0, 1/13), ×2, 19 cm⁻¹, 4.0 km/s, 84 ps, 2.6%; branch 3 at q = (0, 1/5, 0), ×2, 26 cm⁻¹, 4.4 km/s, 48 ps, 2.4%; branch 1 at q = (1/17, 0, 0), ×2, 9 cm⁻¹, 1.8 km/s, 340 ps, 2.3%; branch 1 at q = (0, 1/5, 0), ×2, 10 cm⁻¹, 1.8 km/s, 280 ps, 2.3%; branch 3 at q = (1/17, 1/5, 0), ×4, 31 cm⁻¹, 4.0 km/s, 34 ps, 2.2%; branch 3 at q = (1/17, 0, 0), ×2, 21 cm⁻¹, 4.2 km/s, 59 ps, 2.2%; branch 2 at q = (0, 1/5, 1/13), ×4, 16 cm⁻¹, 2.1 km/s, 120 ps, 2.2%. The modes nearest Γ also stand for the longer waves that the mesh misses, so their shares, and those of the lowest frequencies, depend on the mesh. The four-phonon rates are sampled at random, so the lifetime and share of a mode that is scattered mostly that way can be far off.", "It would be 27% higher without four-phonon scattering, the same with one isotope of each element, and 1% lower by relaxation times, which treat every collision as resisting the flow. Tunnelling between modes gives 6% of it, or 0.15 W/(m K), which is left out of the shares of the heat above. Tunnelling isn't calculated again for any figure in grains, with one isotope or without four-phonon scattering. Our own correction for the longest sound waves, which phono3py's mesh samples poorly, gives 14% of the conductivity. In grains of 100 nm, whose walls scatter every phonon, it is 1.60 W/(m K), or 63% as much.", "At 600 K its phonons are strongly damped. Heat then also shifts their frequencies, which is left out, and can change the value by a third or more.", "A separate calculation of its harmonic spectrum, by frozen waves, found no imaginary mode at its own wavevectors."]}, "run_times": {"this_property": ["Drawing of randomly displaced supercells: 1 s on 4 vCPUs (AMD EPYC).", "r²SCAN single point, 242 runs: from 9 s (18 atoms, 48 k-points) to 58 s (30 atoms, 80 k-points) on 16 vCPUs, summing to 85 min.", "r²SCAN single point, 6 runs (18 atoms, 40 k-points): 32 to 37 s each on 4 vCPUs (AMD EPYC), summing to 3.5 min.", "phono3py and FourPhonon, phonon Boltzmann transport with three-phonon scattering and randomly sampled four-phonon processes, after a fit of force constants to given forces (6 atoms, 2,210 three-phonon q-points): 5.1 min on 16 vCPUs (AMD EPYC).", "Together these used 24 vCPU-hours."]}}